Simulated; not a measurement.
{"series": "HfO2 with n S on anion sites, in a cell of 32 formula units, stress-free", "what_changes": "the number n", "about": "These values are gathered from the members' own records, and the series may have further members that aren't given here. A pair of members is compared in the methods that have both. The methods disagree on it if two put it in opposite orders, each by more than any stated margin, and it's otherwise too close to tell if one is within that margin. Signs are counted likewise. A percentage is null where the mean size is within the margin. Agreement between methods doesn't show that they're right.", "quantities": [{"quantity": "the monoclinic (P2₁/c) phase's energy over the polar phase's, in meV per formula unit", "methods_and_checks": ["DFT, from structures that the learned potential PET-MAD proposed. Each semilocal functional has its own relaxations, and any other method is a single point on those of r²SCAN+rVV10. The nearest checks against measurements follow, for r²SCAN+rVV10. The tetragonal phase's energy over the monoclinic's at 0 K, against the heats of that change in hot HfO2 and ZrO2: 28% too high on 2 values (mark 30%); the change is 98% off. This missed our marks. Whether the dopants with which one lab found a high remanent polarisation (Y, La, Sr, Ba, Nd, Sm and Er) favour polar over monoclinic HfO2, at 6.25%, more than those with a low one (Al, Ga, In, Mg, Co and Ni): 42 of 42 pairs go the right way. This met our marks. The order within either group wasn't tested. Which way HfO2's phases move with more Y, Sr, Ba, Mg or Ce, against experiment: 5 of 6 go the right way. This met our marks. The wrong one is Mg's."], "members": [{"member": "n = 0 (Hf32O64)", "r²SCAN+rVV10": -44.2, "r²SCAN": -61.7, "PBEsol": -60.8, "LDA": -49.6, "HSE06": -69.3, "RPA@r²SCAN": -45.1}, {"member": "n = 1 (Hf32O63S)", "r²SCAN+rVV10": -46.7, "r²SCAN": -61.4, "PBEsol": -60.8, "LDA": -51.5, "HSE06": -67.7}, {"member": "n = 2 (Hf32O62S2)", "r²SCAN+rVV10": -51.0, "r²SCAN": -64.2, "PBEsol": -63.9, "LDA": -55.7, "HSE06": -70.6}, {"member": "n = 4 (Hf32O60S4)", "r²SCAN+rVV10": -65.6, "r²SCAN": -76.9, "PBEsol": -75.0, "LDA": -68.6, "HSE06": -83.4}], "agreement": {"margin": 2.0, "all methods": {"on_each_member's_sign": {"agree": 4, "disagree": 0}, "on_each_pair's_order": {"agree": 4, "disagree": 0, "too_close_to_tell": 2}}, "r²SCAN against r²SCAN+rVV10": {"on_each_member's_sign": {"agree": 4, "disagree": 0}, "on_each_pair's_order": {"agree": 5, "disagree": 0, "too_close_to_tell": 1}, "mean_difference": -14.2, "mean_absolute_difference_as_percent_of_the_mean_size": 27.3, "mean_absolute_difference_in_changes_between_members_as_percent_of_their_mean_size": 29.3}, "PBEsol against r²SCAN+rVV10": {"on_each_member's_sign": {"agree": 4, "disagree": 0}, "on_each_pair's_order": {"agree": 5, "disagree": 0, "too_close_to_tell": 1}, "mean_difference": -13.2, "mean_absolute_difference_as_percent_of_the_mean_size": 25.5, "mean_absolute_difference_in_changes_between_members_as_percent_of_their_mean_size": 33.3}, "LDA against r²SCAN+rVV10": {"on_each_member's_sign": {"agree": 4, "disagree": 0}, "on_each_pair's_order": {"agree": 5, "disagree": 0, "too_close_to_tell": 1}, "mean_difference": -4.47, "mean_absolute_difference_as_percent_of_the_mean_size": 8.6, "mean_absolute_difference_in_changes_between_members_as_percent_of_their_mean_size": 10.7}, "HSE06 against r²SCAN+rVV10": {"on_each_member's_sign": {"agree": 4, "disagree": 0}, "on_each_pair's_order": {"agree": 4, "disagree": 0, "too_close_to_tell": 2}, "mean_difference": -20.9, "mean_absolute_difference_as_percent_of_the_mean_size": 40.2, "mean_absolute_difference_in_changes_between_members_as_percent_of_their_mean_size": 34.0}}}, {"quantity": "the tetragonal (P4₂/nmc) phase's energy over the polar phase's, in meV per formula unit", "methods_and_checks": ["DFT, from structures that the learned potential PET-MAD proposed. Each semilocal functional has its own relaxations, and any other method is a single point on those of r²SCAN+rVV10. The nearest checks against measurements follow, for r²SCAN+rVV10. The tetragonal phase's energy over the monoclinic's at 0 K, against the heats of that change in hot HfO2 and ZrO2: 28% too high on 2 values (mark 30%); the change is 98% off. This missed our marks. Whether the dopants with which one lab found a high remanent polarisation (Y, La, Sr, Ba, Nd, Sm and Er) favour polar over monoclinic HfO2, at 6.25%, more than those with a low one (Al, Ga, In, Mg, Co and Ni): 42 of 42 pairs go the right way. This met our marks. The order within either group wasn't tested. Which way HfO2's phases move with more Y, Sr, Ba, Mg or Ce, against experiment: 5 of 6 go the right way. This met our marks. The wrong one is Mg's."], "members": [{"member": "n = 0 (Hf32O64)", "r²SCAN+rVV10": 81.3, "r²SCAN": 82.7, "PBEsol": 75.3, "LDA": 68.3, "HSE06": 77.2, "RPA@r²SCAN": 74.4}, {"member": "n = 1 (Hf32O63S)", "note": "Its own record lists a doubt. The cell that is listed as tetragonal is so only on average. It has distorted with the cell's own period, and only 50% of the Hf and Zr that could have eight bonds keep them. An undistorted tetragonal phase would lie higher.", "r²SCAN+rVV10": 80.0, "r²SCAN": 68.5, "PBEsol": 70.6, "LDA": 73.9, "HSE06": 66.1}, {"member": "n = 2 (Hf32O62S2)", "note": "Its own record lists a doubt. The cell that is listed as tetragonal is so only on average. It has distorted with the cell's own period, and only 31% of the Hf and Zr that could have eight bonds keep them. An undistorted tetragonal phase would lie higher.", "r²SCAN+rVV10": 60.3, "r²SCAN": 55.7, "PBEsol": 53.4, "LDA": 54.1, "HSE06": 48.7}, {"member": "n = 4 (Hf32O60S4)", "note": "Its own record lists a doubt. The cell that is listed as tetragonal is so only on average. It has distorted with the cell's own period, and only 25% of the Hf and Zr that could have eight bonds keep them. An undistorted tetragonal phase would lie higher.", "r²SCAN+rVV10": 56.3, "r²SCAN": 44.6, "PBEsol": 49.7, "LDA": 56.2, "HSE06": 39.9}], "agreement": {"margin": 2.0, "all methods": {"on_each_member's_sign": {"agree": 4, "disagree": 0}, "on_each_pair's_order": {"agree": 4, "disagree": 2}}, "r²SCAN against r²SCAN+rVV10": {"on_each_member's_sign": {"agree": 4, "disagree": 0}, "on_each_pair's_order": {"agree": 5, "disagree": 0, "too_close_to_tell": 1}, "mean_difference": -6.6, "mean_absolute_difference_as_percent_of_the_mean_size": 10.5, "mean_absolute_difference_in_changes_between_members_as_percent_of_their_mean_size": 48.8}, "PBEsol against r²SCAN+rVV10": {"on_each_member's_sign": {"agree": 4, "disagree": 0}, "on_each_pair's_order": {"agree": 5, "disagree": 0, "too_close_to_tell": 1}, "mean_difference": -7.22, "mean_absolute_difference_as_percent_of_the_mean_size": 10.4, "mean_absolute_difference_in_changes_between_members_as_percent_of_their_mean_size": 11.1}, "LDA against r²SCAN+rVV10": {"on_each_member's_sign": {"agree": 4, "disagree": 0}, "on_each_pair's_order": {"agree": 4, "disagree": 1, "too_close_to_tell": 1}, "mean_difference": -6.35, "mean_absolute_difference_as_percent_of_the_mean_size": 9.1, "mean_absolute_difference_in_changes_between_members_as_percent_of_their_mean_size": 41.0}, "HSE06 against r²SCAN+rVV10": {"on_each_member's_sign": {"agree": 4, "disagree": 0}, "on_each_pair's_order": {"agree": 5, "disagree": 0, "too_close_to_tell": 1}, "mean_difference": -11.5, "mean_absolute_difference_as_percent_of_the_mean_size": 16.6, "mean_absolute_difference_in_changes_between_members_as_percent_of_their_mean_size": 41.4}}}, {"quantity": "the polar phase's gap, in eV", "methods_and_checks": ["DFT, from structures that the learned potential PET-MAD proposed. Each semilocal functional has its own relaxations, and any other method is a single point on those of r²SCAN+rVV10. The gap counts a defect's level. The nearest checks against measurements follow. The HSE06 gap, against a film of Hf0.5Zr0.5O2: 6% too high on 1 value (mark 10%). This met our marks."], "members": [{"member": "n = 0 (Hf32O64)", "r²SCAN+rVV10": 4.98, "r²SCAN": 4.98, "PBEsol": 4.38, "LDA": 4.37, "HSE06": 6.14, "G₀W₀@r²SCAN": 6.47}, {"member": "n = 1 (Hf32O63S)", "r²SCAN+rVV10": 4.06, "r²SCAN": 4.06, "PBEsol": 3.53, "LDA": 3.46, "HSE06": 5.02}, {"member": "n = 2 (Hf32O62S2)", "r²SCAN+rVV10": 3.31, "r²SCAN": 3.31, "PBEsol": 2.83, "LDA": 2.73, "HSE06": 4.18}, {"member": "n = 4 (Hf32O60S4)", "r²SCAN+rVV10": 3.19, "r²SCAN": 3.19, "PBEsol": 2.7, "LDA": 2.6, "HSE06": 4.03}], "agreement": {"margin": 0.03, "all methods": {"on_each_member's_sign": {"agree": 4, "disagree": 0}, "on_each_pair's_order": {"agree": 6, "disagree": 0}}, "r²SCAN against r²SCAN+rVV10": {"on_each_member's_sign": {"agree": 4, "disagree": 0}, "on_each_pair's_order": {"agree": 6, "disagree": 0}, "mean_difference": 0.0, "mean_absolute_difference_as_percent_of_the_mean_size": 0.0, "mean_absolute_difference_in_changes_between_members_as_percent_of_their_mean_size": 0.0}, "PBEsol against r²SCAN+rVV10": {"on_each_member's_sign": {"agree": 4, "disagree": 0}, "on_each_pair's_order": {"agree": 6, "disagree": 0}, "mean_difference": -0.525, "mean_absolute_difference_as_percent_of_the_mean_size": 13.5, "mean_absolute_difference_in_changes_between_members_as_percent_of_their_mean_size": 6.5}, "LDA against r²SCAN+rVV10": {"on_each_member's_sign": {"agree": 4, "disagree": 0}, "on_each_pair's_order": {"agree": 6, "disagree": 0}, "mean_difference": -0.595, "mean_absolute_difference_as_percent_of_the_mean_size": 15.3, "mean_absolute_difference_in_changes_between_members_as_percent_of_their_mean_size": 1.6}, "HSE06 against r²SCAN+rVV10": {"on_each_member's_sign": {"agree": 4, "disagree": 0}, "on_each_pair's_order": {"agree": 6, "disagree": 0}, "mean_difference": 0.957, "mean_absolute_difference_as_percent_of_the_mean_size": 24.6, "mean_absolute_difference_in_changes_between_members_as_percent_of_their_mean_size": 17.2}}}, {"quantity": "the barrier to uniform reversal by the tetragonal structure, in meV per formula unit", "methods_and_checks": ["DFT, from structures that the learned potential PET-MAD proposed. Each semilocal functional has its own relaxations, and any other method is a single point on those of r²SCAN+rVV10. A barrier is its top over the starting state, so it leaves out the larger climb from any lower structure on the way. Barriers have no measured values. The nearest checks against measurements follow, for r²SCAN+rVV10. The steepest slope of a uniform reversal's energy against its polarisation, on the route where it's least, against the coercive fields along c of (111) HfO2 films with Ce, Y or Zr: 7.7 times as large on 5 values (mark 50%). This missed our marks. Films switch by nuclei and moving walls."], "members": [{"member": "n = 0 (Hf32O64)", "r²SCAN+rVV10": 85.6, "r²SCAN": 84.6, "PBEsol": 79.8, "LDA": 78.9, "HSE06": 80.2, "RPA@r²SCAN": 83.9}, {"member": "n = 1 (Hf32O63S)", "r²SCAN+rVV10": 100.8, "r²SCAN": 97.6, "PBEsol": 94.2, "LDA": 93.3, "HSE06": 92.9}, {"member": "n = 2 (Hf32O62S2)", "r²SCAN+rVV10": 106.1, "r²SCAN": 95.8, "PBEsol": 98.2, "LDA": 106.2, "HSE06": 92.0}, {"member": "n = 4 (Hf32O60S4)", "r²SCAN+rVV10": 121.8, "r²SCAN": 107.4, "PBEsol": 116.9, "LDA": 129.8, "HSE06": 100.4}], "agreement": {"margin": 2.0, "all methods": {"on_each_member's_sign": {"agree": 4, "disagree": 0}, "on_each_pair's_order": {"agree": 5, "disagree": 0, "too_close_to_tell": 1}}, "r²SCAN against r²SCAN+rVV10": {"on_each_member's_sign": {"agree": 4, "disagree": 0}, "on_each_pair's_order": {"agree": 5, "disagree": 0, "too_close_to_tell": 1}, "mean_difference": -7.22, "mean_absolute_difference_as_percent_of_the_mean_size": 7.0, "mean_absolute_difference_in_changes_between_members_as_percent_of_their_mean_size": 41.5}, "PBEsol against r²SCAN+rVV10": {"on_each_member's_sign": {"agree": 4, "disagree": 0}, "on_each_pair's_order": {"agree": 6, "disagree": 0}, "mean_difference": -6.3, "mean_absolute_difference_as_percent_of_the_mean_size": 6.1, "mean_absolute_difference_in_changes_between_members_as_percent_of_their_mean_size": 8.6}, "LDA against r²SCAN+rVV10": {"on_each_member's_sign": {"agree": 4, "disagree": 0}, "on_each_pair's_order": {"agree": 6, "disagree": 0}, "mean_difference": -1.52, "mean_absolute_difference_as_percent_of_the_mean_size": 5.4, "mean_absolute_difference_in_changes_between_members_as_percent_of_their_mean_size": 46.8}, "HSE06 against r²SCAN+rVV10": {"on_each_member's_sign": {"agree": 4, "disagree": 0}, "on_each_pair's_order": {"agree": 5, "disagree": 0, "too_close_to_tell": 1}, "mean_difference": -12.2, "mean_absolute_difference_as_percent_of_the_mean_size": 11.8, "mean_absolute_difference_in_changes_between_members_as_percent_of_their_mean_size": 47.6}}}, {"quantity": "the barrier to uniform reversal across the cation planes, in meV per formula unit", "methods_and_checks": ["DFT, from structures that the learned potential PET-MAD proposed. Each semilocal functional has its own relaxations, and any other method is a single point on those of r²SCAN+rVV10. A barrier is its top over the starting state, so it leaves out the larger climb from any lower structure on the way. Barriers have no measured values. The nearest checks against measurements follow, for r²SCAN+rVV10. The steepest slope of a uniform reversal's energy against its polarisation, on the route where it's least, against the coercive fields along c of (111) HfO2 films with Ce, Y or Zr: 7.7 times as large on 5 values (mark 50%). This missed our marks. Films switch by nuclei and moving walls."], "members": [{"member": "n = 0 (Hf32O64)", "r²SCAN+rVV10": 167.7, "r²SCAN": 182.0, "PBEsol": 170.5, "LDA": 166.2, "HSE06": 200.1, "RPA@r²SCAN": 180.2}, {"member": "n = 1 (Hf32O63S)", "r²SCAN+rVV10": 147.7, "r²SCAN": 160.0, "PBEsol": 150.2, "LDA": 147.3, "HSE06": 176.2}, {"member": "n = 2 (Hf32O62S2)", "r²SCAN+rVV10": 118.8, "r²SCAN": 128.5, "PBEsol": 121.4, "LDA": 119.7, "HSE06": 142.2}, {"member": "n = 4 (Hf32O60S4)", "r²SCAN+rVV10": 91.4, "r²SCAN": 98.7, "PBEsol": 91.9, "LDA": 90.5, "HSE06": 108.9}], "agreement": {"margin": 2.0, "all methods": {"on_each_member's_sign": {"agree": 4, "disagree": 0}, "on_each_pair's_order": {"agree": 6, "disagree": 0}}, "r²SCAN against r²SCAN+rVV10": {"on_each_member's_sign": {"agree": 4, "disagree": 0}, "on_each_pair's_order": {"agree": 6, "disagree": 0}, "mean_difference": 10.9, "mean_absolute_difference_as_percent_of_the_mean_size": 8.3, "mean_absolute_difference_in_changes_between_members_as_percent_of_their_mean_size": 9.2}, "PBEsol against r²SCAN+rVV10": {"on_each_member's_sign": {"agree": 4, "disagree": 0}, "on_each_pair's_order": {"agree": 6, "disagree": 0}, "mean_difference": 2.1, "mean_absolute_difference_as_percent_of_the_mean_size": 1.6, "mean_absolute_difference_in_changes_between_members_as_percent_of_their_mean_size": 2.7}, "LDA against r²SCAN+rVV10": {"on_each_member's_sign": {"agree": 4, "disagree": 0}, "on_each_pair's_order": {"agree": 6, "disagree": 0}, "mean_difference": -0.475, "mean_absolute_difference_as_percent_of_the_mean_size": 0.7, "mean_absolute_difference_in_changes_between_members_as_percent_of_their_mean_size": 3.0}, "HSE06 against r²SCAN+rVV10": {"on_each_member's_sign": {"agree": 4, "disagree": 0}, "on_each_pair's_order": {"agree": 6, "disagree": 0}, "mean_difference": 25.4, "mean_absolute_difference_as_percent_of_the_mean_size": 19.4, "mean_absolute_difference_in_changes_between_members_as_percent_of_their_mean_size": 19.3}}}, {"quantity": "the barrier on the lowest free path found, in meV per formula unit", "methods_and_checks": ["DFT, from structures that the learned potential PET-MAD proposed. Each semilocal functional has its own relaxations, and any other method is a single point on those of r²SCAN+rVV10. A barrier is its top over the starting state, so it leaves out the larger climb from any lower structure on the way. On a free path the rows of atoms needn't reverse in step, so its barrier depends on the cell's size. The main method is r²SCAN+rVV10. The other methods have only the saddle that is highest in the main one. Barriers have no measured values. The nearest checks against measurements follow, for r²SCAN+rVV10. The steepest slope of a uniform reversal's energy against its polarisation, on the route where it's least, against the coercive fields along c of (111) HfO2 films with Ce, Y or Zr: 7.7 times as large on 5 values (mark 50%). This missed our marks. Films switch by nuclei and moving walls."], "members": [{"member": "n = 0 (Hf32O64)", "r²SCAN+rVV10": 60.9, "r²SCAN": 65.4, "PBEsol": 60.0, "LDA": 59.7}, {"member": "n = 1 (Hf32O63S)", "r²SCAN+rVV10": 47.9, "r²SCAN": 48.4, "PBEsol": 44.5, "LDA": 46.8}, {"member": "n = 2 (Hf32O62S2)", "note": "Its own record lists a doubt. The free path's top lies at 1.46 eV a cell in PET-MAD and 1.30 in r²SCAN+rVV10, where an atom has moved 0.56 Å from the path. So the search is a poor guide here, and it wasn't tested that this saddle still joins the two states.", "r²SCAN+rVV10": 40.5, "r²SCAN": 39.8, "PBEsol": 36.0, "LDA": 39.0, "HSE06": 42.7}, {"member": "n = 4 (Hf32O60S4)", "r²SCAN+rVV10": 30.1, "r²SCAN": 28.6, "PBEsol": 27.6, "LDA": 30.0, "HSE06": 30.8}]}, {"quantity": "the polarisation that reverses by the tetragonal structure, in μC/cm²", "methods_and_checks": ["DFT, from structures that the learned potential PET-MAD proposed. Each semilocal functional has its own relaxations, and any other method is a single point on those of r²SCAN+rVV10. The nearest checks against measurements follow, for r²SCAN+rVV10. The polarisation by the tetragonal route, against spontaneous ones inferred from Y-doped HfO2 films: 12% off on 3 values (mark 20%). This met our marks. That polarisation, against √3 times the remanent one of (111) HfO2 films with Ce, Y or Zr: 2.1 times as large on 5 values (mark 20%); the changes are 46% off; 2 of 2 go the right way. This missed our marks. A remanent value counts only the part of a film that is polar and switches."], "members": [{"member": "n = 0 (Hf32O64)", "r²SCAN+rVV10": 53.9, "r²SCAN": 52.2, "PBEsol": 54.4, "LDA": 56.9}, {"member": "n = 1 (Hf32O63S)", "r²SCAN+rVV10": 55.9, "r²SCAN": 53.8, "PBEsol": 56.3, "LDA": 58.8}, {"member": "n = 2 (Hf32O62S2)", "r²SCAN+rVV10": 59.4, "r²SCAN": 57.2, "PBEsol": 59.5, "LDA": 62.0}, {"member": "n = 4 (Hf32O60S4)", "r²SCAN+rVV10": 64.0, "r²SCAN": 61.6, "PBEsol": 63.7, "LDA": 66.1}], "agreement": {"margin": 0.3, "all methods": {"on_each_member's_sign": {"agree": 4, "disagree": 0}, "on_each_pair's_order": {"agree": 6, "disagree": 0}}, "r²SCAN against r²SCAN+rVV10": {"on_each_member's_sign": {"agree": 4, "disagree": 0}, "on_each_pair's_order": {"agree": 6, "disagree": 0}, "mean_difference": -2.1, "mean_absolute_difference_as_percent_of_the_mean_size": 3.6, "mean_absolute_difference_in_changes_between_members_as_percent_of_their_mean_size": 6.5}, "PBEsol against r²SCAN+rVV10": {"on_each_member's_sign": {"agree": 4, "disagree": 0}, "on_each_pair's_order": {"agree": 6, "disagree": 0}, "mean_difference": 0.175, "mean_absolute_difference_as_percent_of_the_mean_size": 0.6, "mean_absolute_difference_in_changes_between_members_as_percent_of_their_mean_size": 8.0}, "LDA against r²SCAN+rVV10": {"on_each_member's_sign": {"agree": 4, "disagree": 0}, "on_each_pair's_order": {"agree": 6, "disagree": 0}, "mean_difference": 2.65, "mean_absolute_difference_as_percent_of_the_mean_size": 4.5, "mean_absolute_difference_in_changes_between_members_as_percent_of_their_mean_size": 8.9}}}, {"quantity": "the polarisation that reverses across the cation planes, in μC/cm²", "methods_and_checks": ["DFT, from structures that the learned potential PET-MAD proposed. Each semilocal functional has its own relaxations, and any other method is a single point on those of r²SCAN+rVV10. The nearest checks against measurements follow, for r²SCAN+rVV10. The polarisation by the tetragonal route, against spontaneous ones inferred from Y-doped HfO2 films: 12% off on 3 values (mark 20%). This met our marks. That polarisation, against √3 times the remanent one of (111) HfO2 films with Ce, Y or Zr: 2.1 times as large on 5 values (mark 20%); the changes are 46% off; 2 of 2 go the right way. This missed our marks. A remanent value counts only the part of a film that is polar and switches."], "members": [{"member": "n = 0 (Hf32O64)", "r²SCAN+rVV10": 68.2, "r²SCAN": 69.3, "PBEsol": 67.7, "LDA": 67.4}, {"member": "n = 1 (Hf32O63S)", "r²SCAN+rVV10": 65.3, "r²SCAN": 66.7, "PBEsol": 65.0, "LDA": 64.6}, {"member": "n = 2 (Hf32O62S2)", "r²SCAN+rVV10": 61.1, "r²SCAN": 62.6, "PBEsol": 61.0, "LDA": 60.6}, {"member": "n = 4 (Hf32O60S4)", "r²SCAN+rVV10": 54.9, "r²SCAN": 56.5, "PBEsol": 55.3, "LDA": 54.8}], "agreement": {"margin": 0.3, "all methods": {"on_each_member's_sign": {"agree": 4, "disagree": 0}, "on_each_pair's_order": {"agree": 6, "disagree": 0}}, "r²SCAN against r²SCAN+rVV10": {"on_each_member's_sign": {"agree": 4, "disagree": 0}, "on_each_pair's_order": {"agree": 6, "disagree": 0}, "mean_difference": 1.4, "mean_absolute_difference_as_percent_of_the_mean_size": 2.2, "mean_absolute_difference_in_changes_between_members_as_percent_of_their_mean_size": 3.6}, "PBEsol against r²SCAN+rVV10": {"on_each_member's_sign": {"agree": 4, "disagree": 0}, "on_each_pair's_order": {"agree": 6, "disagree": 0}, "mean_difference": -0.125, "mean_absolute_difference_as_percent_of_the_mean_size": 0.5, "mean_absolute_difference_in_changes_between_members_as_percent_of_their_mean_size": 6.6}, "LDA against r²SCAN+rVV10": {"on_each_member's_sign": {"agree": 4, "disagree": 0}, "on_each_pair's_order": {"agree": 6, "disagree": 0}, "mean_difference": -0.525, "mean_absolute_difference_as_percent_of_the_mean_size": 0.8, "mean_absolute_difference_in_changes_between_members_as_percent_of_their_mean_size": 5.2}}}]}